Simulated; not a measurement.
{"formula": "Ti10Ge3Sb3", "space_group": "P-62m", "property": "electric field gradients and quadrupole couplings", "method": {"name": "r²SCAN", "program": "dft", "known_error": "In our tests on 74 crystals, none a known magnet or with a U, 83 quadrupole couplings lay typically 10% from the measured ones, but small ones can be far off, and in four salts with nearly degenerate d orbitals Fe's Mössbauer splittings were mostly 1.6 to 3 times too large."}, "notes": ["The gradients are for atoms at rest. Vzz is the tensor's principal value of largest size. A coupling is the size of eQVzz/h, for the isotope's tabulated quadrupole moment Q (Stone, IAEA, INDC(NDS)-0833, 2021). A site's number counts its element's sites in the structure's order.", "Spin–orbit coupling is left out, which can move the gradients at and beside Sb. In our tests it moved some heavy elements' by next to nothing, and Bi's in Bi₂Se₃ by over half.", "The gradients are those of the magnetic state, whose order, uneven filling of the orbitals or slight distortion can give a site a gradient or an asymmetry that the structure's symmetry forbids. Where it makes a site's atoms differ, the largest is given. An NQR line leaves out the hyperfine field of that order, which would split it."], "caution": "Some of these results are doubtful; see the notes after them.", "structure": {"cell": {"a": 7.784, "c": 5.31}, "sites": [["Ti", "3f", 0.2582, 0, 0], ["Ti", "3g", 0.7672, 0, 0.5], ["Ti", "4h", "1/3", "2/3", 0.2384], ["Ge", "3f", 0.6189, 0, 0], ["Sb", "3g", 0.3995, 0, 0.5]], "relaxed_in": "r²SCAN", "starting_structure": "a calculated one from the Alexandria database"}, "values": {"sites": {"Ti1": {"Vzz_1e21_V_per_m2": -2.81, "asymmetry": 0.12, "isotope": "49Ti", "quadrupole_coupling_size_MHz": 16.8, "highest_NQR_line_MHz": 3.59}, "Ti2": {"Vzz_1e21_V_per_m2": -1.67, "asymmetry": 0.11, "isotope": "49Ti", "quadrupole_coupling_size_MHz": 10.0, "highest_NQR_line_MHz": 2.14}, "Ti3": {"Vzz_1e21_V_per_m2": -2.03, "asymmetry": 0.0, "isotope": "49Ti", "quadrupole_coupling_size_MHz": 12.1, "highest_NQR_line_MHz": 2.6}, "Ge": {"Vzz_1e21_V_per_m2": 8.63, "asymmetry": 0.73, "isotope": "73Ge", "quadrupole_coupling_size_MHz": 40.9, "highest_NQR_line_MHz": 6.51}, "Sb": {"Vzz_1e21_V_per_m2": -11.9, "asymmetry": 0.84, "Vzz_axis": "at right angles to c", "isotope": "121Sb", "quadrupole_coupling_size_MHz": 156, "highest_NQR_line_MHz": 42.3}}}, "ground_state": {"method": "r²SCAN", "program": "dft", "energy_above_hull_meV_per_atom": 59, "magnetic_order": "ferromagnetic", "kind_of_order_is_decided_in_this_method": false}, "notes_on_the_results": {"notes": ["By Löwdin's projections, Sb's p orbital along the axis of Vzz holds 1.32 electrons, and the two across it 1.24 each on average. These counts move charge from anions to cations, so they compare only between sites with like neighbours, and to about 0.03 electron. In our tests an imbalance of under 0.2 electron followed the gradient poorly.", "At Ti1, Ti2, Ti3 and Ge, a coarser mesh of k-points may change the gradient by up to a quarter, or by 0.04 × 10²¹ V/m² where it is small.", "Where the asymmetry is near 1, Vzz's sign and axis say little.", "The remaining notes are on the crystal's structure and ground state.", "The magnetic order is undecided, since the lowest states are too close to rank with confidence. DFT often gives a metal weak moments that the real one lacks, so this one's may not be real."]}, "run_times": {"this_property": ["r²SCAN single point with electric field gradients, 2 runs (16 atoms, spin-polarised): 72 s (490 k-points) and 1.7 min (768 k-points) on 16 vCPUs (AMD EPYC).", "r²SCAN single point (16 atoms, 490 k-points, spin-polarised): 76 s on 16 vCPUs (AMD EPYC).", "Together these used 67 vCPU-minutes."]}}